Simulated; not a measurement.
{"formula": "VPd6In", "space_group": "P4/mmm", "property": "relaxed structure and formation energy", "method": {"name": "r²SCAN", "program": "dft", "known_error": "On magnetic metals in our tests, it missed measured formation enthalpies by 0.08 eV per atom and volumes by 2% on average. Its competing phases and elements may have used any of our builds. Put on one zero, their energies agreed within 0.13 meV per atom in nine of ten, but about one magnetic run in fifty ended in another state."}, "notes": ["A learned potential took the relaxation's first steps, and DFT finished it. No distortion of lower symmetry was looked for, except any that an order of spins or orbitals brings, so the crystal may be unstable against one.", "The hull is built from a list of measured and predicted phases of these elements, in the same method. Most of those were relaxed by a learned potential and then loosely by DFT, which in a few left the potential's cell as it was.", "In our tests the cohesive energies of 22 transition metals missed by 0.4 eV per atom on average, and a compound carries its elements' errors in proportion.", "The states at the Fermi level are averaged over about 0.1 eV.", "A label such as Pd1 counts that element's sites, in the structure's order.", "The formation energy is relative to bcc V, fcc Pd (ferromagnetic in r²SCAN, unlike the real metal; the moments lower that metal by about 10 meV per Pd atom) and tetragonal In.", "Our list of phases has no other structure of this formula, so none was compared.", "r²SCAN can give a metal moments that are too large, or that the real one lacks, and can choose the wrong order."], "values": {"formation_energy_eV_per_atom": -0.402, "energy_above_hull_meV_per_atom": 0, "cohesive_energy_eV_per_atom": 4.36, "band_gap_eV": 0.0, "states_at_fermi_level_per_eV_per_atom": 0.57, "unenhanced_sommerfeld_coefficient_mJ_per_K2_per_mol_of_atoms": 1.35, "density_g_per_cm3": 10.95, "volume_Å3_per_atom": 15.24, "magnetic_order": "antiferromagnetic", "kind_of_order_is_decided_in_this_method": true, "net_moment_μB_per_formula_unit": 0.0, "dimensions_of_bonding": 3, "is_polar": false, "nearest_neighbours_Å": {"Pd–Pd": 2.72, "V–Pd": 2.72, "Pd–In": 2.78}, "neighbours": {"V": "12 Pd (8 at 2.72 and 4 at 2.78 Å) [cuboctahedron]", "Pd1": "8 Pd at 2.72 Å and 4 V at 2.78 Å [cuboctahedron]", "Pd2": "4 In at 2.78 Å and 8 Pd at 2.85 Å [cuboctahedron]", "Pd3": "2 V at 2.72 Å, 8 Pd (2 at 2.72, 4 at 2.78 and 2 at 2.85 Å) and 2 In at 2.85 Å [cuboctahedron]", "In": "12 Pd (4 at 2.78 and 8 at 2.85 Å) [cuboctahedron]"}, "shortest_distances_of_other_pairs_Å": {"V–V": 3.93, "In–In": 3.93, "V–In": 3.95}, "lowest_mixture_of_other_formulas": [{"formula": "Pd3In", "space_group": "I4/mmm", "share_of_atoms": 0.5, "formation_energy_eV_per_atom": -0.503, "structure_is_from": "the Materials Project"}, {"formula": "VPd3", "space_group": "I4/mmm", "share_of_atoms": 0.5, "formation_energy_eV_per_atom": -0.278, "structure_is_from": "the Materials Project"}], "energy_above_that_mixture_meV_per_atom": -12}, "structure": {"cell": {"a": 3.926, "c": 7.909}, "sites": [["V", "1a", 0, 0, 0], ["Pd", "1c", 0.5, 0.5, 0], ["Pd", "1d", 0.5, 0.5, 0.5], ["Pd", "4i", 0, 0.5, 0.2381], ["In", "1b", 0, 0, 0.5]], "relaxed_in": "r²SCAN", "before_relaxation": {"source": "a calculated one from the Alexandria database", "space_group": "P4/mmm", "cell": {"a": 3.96, "c": 7.943}, "sites": [["V", "1a", 0, 0, 0], ["Pd", "1c", 0.5, 0.5, 0], ["Pd", "1d", 0.5, 0.5, 0.5], ["Pd", "4i", 0, 0.5, 0.2354], ["In", "1b", 0, 0, 0.5]]}}, "notes_on_the_results": {"notes": ["The relaxed crystal is itself among the listed phases, one from Alexandria."]}, "run_times": {"relaxation_and_ground_state": ["The learned potential PET-OMat, first guess at the structure, which DFT may not use (8 atoms): 13 s on 4 vCPUs (AMD EPYC).", "r²SCAN single point, 9 runs: from 9 s (8 atoms, 384 k-points, light settings) to 39 s (8 atoms, 810 k-points, spin-polarised) on 4 vCPUs (AMD EPYC), summing to 3.4 min.", "r²SCAN single point, 4 runs (16 atoms, spin-polarised): from 9 s (200 k-points, light settings) to 22 s (392 k-points) on 16 vCPUs (AMD EPYC), summing to 62 s.", "r²SCAN relaxation, 3 runs (spin-polarised, 4 steps): from 11 s (8 atoms, 294 k-points) to 29 s (16 atoms, 392 k-points) on 16 vCPUs (AMD EPYC), summing to 56 s.", "r²SCAN single point (16 atoms, 392 k-points, spin-polarised): 4.4 min on 16 vCPUs (AMD EPYC).", "r²SCAN relaxation (16 atoms, 392 k-points, spin-polarised, 5 steps): 9.2 min on 16 vCPUs (AMD EPYC).", "r²SCAN single point with band energies (16 atoms, 392 k-points, bands at 99 k-points, spin-polarised): 37 s on 16 vCPUs (AMD EPYC).", "Together these used 4.6 vCPU-hours."]}}